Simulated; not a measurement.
{"formula": "MgSi2B12", "space_group": "Pnma", "property": "point defect", "of": {"defect": "Si vacancy", "site": ["Si", "4c", 0.0817, 0.25, 0.8679]}, "method": {"name": "r²SCAN supercell at one k-point, searched from several starting structures in PBEsol, corrected for its size, and set against HSE06's band edges", "program": "VASP 6.6.1, with our DFT code for the band edges and the permittivity, and pydefect 0.10.1 for the correction"}, "notes": ["The remaining notes are on the crystal's structure and ground state.", "The gap in r²SCAN is typically 20 to 30% too narrow, by our tests."], "values": {"host_band_gap_eV": 2.64, "stable_charges": [2, 0, -1, -2, -3], "transition_levels": [{"charges": "+2/0", "above_valence_band_eV": 0.65, "below_conduction_band_eV": 1.99}, {"charges": "0/-1", "above_valence_band_eV": 1.22, "below_conduction_band_eV": 1.42}, {"charges": "-1/-2", "above_valence_band_eV": 1.9, "below_conduction_band_eV": 0.74}, {"charges": "-2/-3", "above_valence_band_eV": 2.04, "below_conduction_band_eV": 0.6}], "formation_energy_with_fermi_level_at_valence_band_top_eV": {"+2": 2.59, "+1": 3.42, "0": 3.88, "-1": 5.1, "-2": 7.0, "-3": 9.04, "-4": 12.4}, "formation_energy_with_fermi_level_in_mid_gap_eV": 3.78, "growth_for_these_energies": {"favours_the_defect": "most", "chemical_potentials_from_elements_at_0_K_eV": {"Si": -0.33}, "in_equilibrium_with": ["solid MgB₇ from the Materials Project", "solid Mg₂B₂₅ (structure by analogy)"]}, "opposite_growth": {"chemical_potentials_from_elements_at_0_K_eV": {"Si": 0.0}, "in_equilibrium_with": ["elemental Si"], "adds_to_formation_energy_eV": 0.33}, "unpaired_electrons": {"+2": 0, "0": 0, "-1": 1, "-2": 0, "-3": 1}, "capture_of_a_carrier": {"charge_before": 0, "captures": "electron", "zero_phonon_line_eV": 1.42, "relaxation_energy_eV": 0.23, "mean_phonon_energy_meV": 61, "huang_rhys_factor": 3.7, "classical_barrier_to_nonradiative_capture_eV": 1.59, "emission_peak_if_radiative_eV": 1.2, "emission_width_at_300_K_eV": 0.3}}, "structure": {"cell": {"a": 11.003, "b": 6.113, "c": 8.377}, "sites": [["Mg", "4c", 0.0709, 0.25, 0.1589], ["Si", "4c", 0.0817, 0.25, 0.8679], ["Si", "4c", 0.4155, 0.25, 0.1012], ["B", "4c", 0.1007, 0.25, 0.4454], ["B", "4c", 0.1534, 0.25, 0.6487], ["B", "4c", 0.3526, 0.25, 0.3454], ["B", "4c", 0.403, 0.25, 0.5569], ["B", "8d", 0.1693, 0.5148, 0.9668], ["B", "8d", 0.1728, 0.017, 0.5301], ["B", "8d", 0.2082, 0.5919, 0.1662], ["B", "8d", 0.213, 0.091, 0.3335]], "relaxed_in": "r²SCAN", "starting_structure": "a measured one from the Crystallography Open Database"}, "ground_state": {"method": "r²SCAN", "program": "our DFT code", "energy_above_hull_meV_per_atom": 0, "magnetic_order": "none"}, "notes_on_the_results": {"notes": ["Charges from +2 to −4 were calculated, in a supercell of 120 atoms whose images lie 10.4 Å apart. There, at one mean-value k-point, away from Γ, VASP relaxed 26 defect structures with PBEsol, and then, with r²SCAN, the best at each charge that the defect held. A relaxation stops, often at its first step in the second functional, once it is predicted to gain under 4 meV more in the first or 8 meV in the second, and that gain is counted. One that runs out of steps may have up to 50 meV left. The size correction (after Kumagai and Oba) uses a static permittivity of 9.2 to 11.9 by axis. Of two sites it is on the one that is lowest at a charge of 0, by 0.27 eV in PBEsol. Its other charges were started only there, and on another site its levels may differ.", "Aligned by the mean electrostatic potential, HSE06's valence-band top lies 0.44 eV below r²SCAN's, and its conduction-band bottom 0.08 eV above r²SCAN's, whose gap is 2.11 eV with the supercell's settings. Unless it is said below, a deep level stays put while those edges move, so its depth changes by that edge's shift.", "The level (+2/0) takes more than one electron at once (negative U), and there the charge +1 lies 0.19 eV higher.", "At a charge of 0, one B atom nearby moves 2.4 Å, into the empty site, and then has 3 B at 1.81 to 1.86 Å. At a charge of −1, with one unpaired electron and 60% of the atoms' spin on three B, one B atom nearby moves 2.4 Å, into the empty site, and then has 3 B at 1.81 to 1.86 Å. At a charge of +2, its 4 nearest B (at first 2.00 to 2.06 Å away) move about 0.15 Å outwards. At a charge of −2, one B atom nearby moves 2.4 Å, into the empty site, and then has 3 B at 1.82 to 1.89 Å. At a charge of −3, with one unpaired electron and 48% of the atoms' spin on one B, one B atom nearby moves 2.5 Å, into the empty site, and then has 3 B at 1.81 to 1.86 Å.", "At a charge of −4 it or the atoms near it can rearrange, but the best such structure that was found misses being stable by 0.72 eV where it comes nearest: one Mg atom nearby moves 2.0 Å towards the site, and then has 5 B at 2.24 to 2.53 Å, 1 Si at 2.59 Å and 1 Mg at 2.62 Å, while one other Mg atom moves 2.0 Å towards the site.", "At a charge of 0 the defect can capture an electron from the conduction-band bottom, which frees 1.42 eV. The atoms then move, by 1.0 amu^½ Å in mass-weighted distance, and give 0.23 eV to phonons, so the emission peaks at 1.20 eV. Of that relaxation, 0.03 eV is the correction for the cell's size, mostly for the ions' polarisation beyond it. The motion and its forces are only those within the cell. By the forces that set off that motion, the phonons' mean energy is 61 meV, and so the Huang–Rhys factor is 3.7. That makes the band 0.28 eV wide at half its height in the cold, and 0.30 eV at 300 K. The two states' parabolas cross 1.6 eV up, which is the classical barrier to capture without light. Any error in HSE06's gap passes into these energies. Stiff modes rule the phonons' mean energy, so the Huang–Rhys factor is a lower bound. In our tests in GaN, this method's emission peaks were 0.15 to 0.9 eV too low.", "The size correction reaches 3.0 eV, so the energy at a charge of −3 and −4 is less sure. The charge −2 is stable by only 0.07 eV, which is within this method's error, so it may not be stable at all. At a charge of 0, −1, −2 and −3 it has in effect become B on Si's site beside a vacancy of B. No barrier to that change was calculated, so a plain vacancy may persist, with other levels. Only the nearest neighbours are listed, so longer bonds may be left out. HSE06 often makes so wide a gap too narrow, by a few tenths of an eV or, in the widest, by over 2 eV, so levels may lie further from one edge or both than is given, and one just inside the true gap may be missed. The edges' error also passes into the formation energies of charged states, and of those with a shallow or localised carrier."], "on_the_method": {"known_error": "This sort of defect wasn't checked systematically, but donors' levels deeper than 0.1 eV were 0.4 eV from measured ones on average, and anion vacancies' 0.6 eV; formation energies were 0.5 eV off for Schottky and Frenkel pairs, nearly all in halides, and a like calculation of neutral oxygen vacancies was 0.8 eV off."}}, "run_times": {"this_property": ["Our DFT code, r²SCAN single point (60 atoms, 16 k-points): 11 s on 4 vCPUs (AMD EPYC).", "Our DFT code, HSE06 single point with band energies (60 atoms, 16 k-points, bands at 4 k-points): 3.1 min on 32 vCPUs (AMD EPYC).", "Our DFT code, r²SCAN single point with band energies (60 atoms, 54 k-points, bands at 4 k-points): 25 s on 16 vCPUs (Intel Xeon).", "Our DFT code, r²SCAN DFPT Γ-point phonons, permittivity and Born charges with their ground state (60 atoms, 36 k-points, further k-points of its own for the field's response): 2.7 min on 16 vCPUs (Intel Xeon).", "pydefect, finite-size charge corrections, 29 runs: 2 to 4 s each on 4 vCPUs, summing to 71 s.", "Its runs, timed or not, include those on the perfect crystal, and any on an element, but not those behind its hull of competing phases."]}}